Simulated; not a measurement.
{"formula": "BiF5", "space_group": "I4/m", "property": "point defect", "of": {"defect": "Cl on F's site", "site": ["F", "8h", 0.1019, 0.2955, 0]}, "method": {"name": "r²SCAN+rVV10 supercell at one k-point, searched from several starting structures in PBEsol, corrected for its size, and set against HSE06's band edges", "program": "VASP 6.6.1, with our DFT code for the band edges and the permittivity, and pydefect 0.10.1 for the correction", "known_error": "This sort of defect wasn't checked systematically, but donors' levels deeper than 0.1 eV were 0.4 eV from measured ones on average, and anion vacancies' 0.6 eV; formation energies were 0.5 eV off for Schottky and Frenkel pairs, nearly all in halides, and a like calculation of neutral oxygen vacancies was 0.8 eV off."}, "notes": ["Charges from +4 to −2 were calculated, in a supercell of 60 atoms whose images lie 9.9 Å apart. There, at one mean-value k-point, away from Γ, VASP relaxed 25 defect structures with PBEsol, and then, with r²SCAN+rVV10, the best at each charge that the defect held. A relaxation stops, often at its first step in the second functional, once it is predicted to gain under 4 meV more in the first or 8 meV in the second, and that gain is counted. One that runs out of steps may have up to 50 meV left. The size correction (after Kumagai and Oba) uses a static permittivity of 4.3 to 12.9 by axis. Of two sites it is on the one that is lowest at a charge of 0, by 1.04 eV in PBEsol. Its other charges were started only there, and on another site its levels may differ.", "The band edges are HSE06's, by our DFT code, 4.1 eV apart. Aligned by the mean electrostatic potential, HSE06's valence-band top lies 1.08 eV below r²SCAN+rVV10's, and its conduction-band bottom 0.39 eV above r²SCAN+rVV10's, whose gap is 2.65 eV with the supercell's settings. These values leave out spin–orbit coupling, which widens the ground state's gap by 0.04 eV. Unless it is said below, a deep level stays put while those edges move, so its depth changes by that edge's shift.", "Each charge's spin was chosen at a k-point that splits degenerate levels, and in PBEsol unless another came close there, so a higher one may be the true one. An electron that might trap itself beside it wasn't sought. Only the nearest neighbours are listed, so longer bonds may be left out.", "The remaining notes are on the crystal's structure and ground state.", "The gap of a halide in r²SCAN+rVV10 is typically 25 to 35% too narrow, by our tests."], "caution": "Some of these results are doubtful; see the notes after them.", "structure": {"cell": {"a": 6.29, "c": 4.26}, "sites": [["Bi", "2a", 0, 0, 0], ["F", "2b", 0, 0, 0.5], ["F", "8h", 0.1019, 0.2955, 0]], "relaxed_in": "r²SCAN+rVV10", "starting_structure": "a measured one from the Crystallography Open Database"}, "values": {"stable_charges": null, "transition_levels": null, "formation_energy_with_fermi_level_at_valence_band_top_eV": null, "formation_energy_with_fermi_level_in_mid_gap_eV": null}, "ground_state": {"method": "r²SCAN+rVV10", "program": "our DFT code", "energy_above_hull_meV_per_atom": 0, "magnetic_order": "none"}, "notes_on_the_results": {"notes": ["The defect's levels aren't settled, since at a charge of −2 a run didn't finish or didn't settle, and at a charge of +4, +3 and +1 the whole cell rearranged. Started from the same rearrangement, the perfect supercell gains nothing that matters in PBEsol, so the rearrangement is the defect's own, and reaches too far for this cell.", "The study goes on without counting those runs of the defect, so none of the numbers below is settled. That leaves no calculated state at a charge of +4, +3 and −2, though one there may be stable. It may lie far lower, so any formation energy below may be far too high, and any charge beyond those that were calculated is a guess. As the Fermi level rises through the gap, the defect's charge goes from +2 to +1, then 0. (+2/+1) lies 0.84 eV above the valence-band top and 3.27 eV below the conduction-band bottom. (+1/0) lies 2.88 eV above the valence-band top and 1.24 eV below the conduction-band bottom.", "At a charge of 0, it has 1 F at 1.62 Å, where F had 1 Bi at 1.97 Å (of which 1 Bi is now 3.78 Å away), and lies 0.4 Å off the site, and one Bi atom has moved 1.9 Å away from the defect's site. At a charge of +1, with one unpaired electron and 89% of the atoms' spin on one Cl and one F, it has 1 F at 1.60 Å, where F had 1 Bi at 1.97 Å (of which 1 Bi is now 3.72 Å away), and lies 0.3 Å off the site, and one Bi atom has moved 2.0 Å away from the defect's site. At a charge of +2, with two unpaired electrons and 60% of the atoms' spin on one Cl and two F, it has 1 F at 1.59 Å, where F had 1 Bi at 1.97 Å (of which 1 Bi is now 4.08 Å away), and lies 0.9 Å off the site, and one Bi atom has moved 1.8 Å away from the defect's site.", "Formation energy, not settled: 1.42 eV with the Fermi level in mid-gap (−1.47 eV at the valence-band top and 2.24 eV at the conduction-band bottom), with chemical potentials, counted from the elements at 0 K, of −1.39 eV for Cl and −0.60 eV for F, in equilibrium with solid BiF₃ from the Materials Project and solid BiClF₈ from the Materials Project. By these energies the crystal can't form from F₂ at 1000 K and 1 bar (−1.09 eV for F), so the growth that needs the least of that gas is taken, whether or not it is the best. Where the energy is below zero, the defect would form until it had moved the Fermi level.", "At a charge of 0 the defect can capture a hole from the valence-band top, which frees 2.88 eV. Its luminescence isn't settled, since its levels aren't, so these numbers are only for information. The atoms then move, by 5.2 amu^½ Å in mass-weighted distance, and give 1.06 eV to phonons, so the emission peaks at 1.81 eV. Of that relaxation, 0.38 eV is the correction for the cell's size, mostly for the ions' polarisation beyond it. The motion and its forces are only those within the cell. By the forces that set off that motion, the phonons' mean energy is 33 meV, and so the Huang–Rhys factor is 33. That makes the band 0.44 eV wide at half its height in the cold, and 0.59 eV at 300 K. The two states' parabolas cross 0.77 eV up, which is the classical barrier to capture without light. Any error in HSE06's gap passes into these energies.", "At a charge of +4, +3, +1 and −2 at least one starting structure didn't settle, or rearranged the whole cell, and is left out. Not every starting structure settled in the search for a distortion that traps a hole at a charge of 0, so a lower state at a charge of +1 may have been missed.", "These further numbers aren't settled. States at a charge of +4, +3 and +1 aren't counted, since the whole cell rearranged. If they are counted, then by r²SCAN+rVV10's own states, at +4, +3, +2, +1 and 0, (+4/+1) lies 1.16 eV above the valence-band top, (+1/0) lies 1.07 eV below the conduction-band bottom and the uncounted state at a charge of +3 misses being stable by 0.36 eV. The formation energy in mid-gap is then 1.26 eV, under the conditions of growth that favour the defect most. At a charge of +1 the search for a trapped hole found one that is bound by 2.58 eV, but its level reached the gap's other edge, where this method can't follow it. The distortion that traps the hole costs 0.52 eV, so that its light would peak at 1.01 eV.", "The remaining notes are on the crystal's structure and ground state.", "Its volume ends 8% smaller than in the measured structure from which it began. The calculation leaves out thermal and zero-point expansion.", "Learned potentials relaxed some other structures of this formula and put them higher, and DFT didn't calculate them, so one may still be lower."]}, "run_times": {"this_property": ["Our DFT code, r²SCAN single point, 2 runs (6 atoms): 6 s (108 k-points) and 7 s (500 k-points) on 4 vCPUs (AMD EPYC).", "Our DFT code, r²SCAN single point with band energies, 3 runs (6 atoms): from 6 s (108 k-points, bands at 16 k-points) to 7 s (7×7×7 k-mesh, bands at 4 k-points) on 4 vCPUs (AMD EPYC), summing to 20 s.", "Our DFT code, HSE06 single point with band energies (6 atoms, 6×6×6 k-mesh, bands at 1 k-point): 26 s on 16 vCPUs (AMD EPYC).", "Our DFT code, r²SCAN DFPT Γ-point phonons, permittivity and Born charges with their ground state (6 atoms, 108 k-points, further k-points of its own for the field's response): 26 s on 4 vCPUs (AMD EPYC).", "pydefect, finite-size charge corrections, 32 runs: 2 to 4 s each on 4 vCPUs (AMD EPYC), summing to 92 s.", "Its runs, timed or not, include those on the perfect crystal, and any on an element, but not those behind its hull of competing phases."]}}